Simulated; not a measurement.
{"formula": "Mo2Rh5Ir", "space_group": "Amm2", "property": "Mössbauer parameters", "of": {"nucleus": "193Ir"}, "method": {"name": "r²SCAN", "program": "dft", "known_error": "These runs use's own PAW data, which differ from the ground state's."}, "notes": ["Spin–orbit coupling is left out, which can move the gradients at and beside Ir. In our tests it moved some heavy elements' by next to nothing, and Bi's in Bi₂Se₃ by over half."], "values": {"sites": {"Ir": {"isomer_shift_mm_per_s": 1.03, "quadrupole_splitting_mm_per_s": -0.72, "Vzz_1e21_V_per_m2": -4.35, "asymmetry": 0.66, "Vzz_axis": "along a"}}}, "structure": {"cell": {"a": 4.346, "b": 5.46, "c": 9.482}, "sites": [["Mo", "2a", 0, 0, 0], ["Mo", "2b", 0.5, 0, 0.3351], ["Rh", "2a", 0, 0, 0.4996], ["Rh", "4d", 0, 0.2498, 0.2498], ["Rh", "4e", 0.5, 0.2497, 0.0845], ["Ir", "2b", 0.5, 0, 0.8334]], "relaxed_in": "r²SCAN", "starting_structure": "a calculated one from the Open Quantum Materials Database"}, "ground_state": {"method": "r²SCAN", "program": "dft", "energy_above_hull_meV_per_atom": 0, "magnetic_order": "none"}, "notes_on_the_results": {"notes": ["The parameters are for atoms at rest. Velocities are for the γ ray of 73 keV. The splitting has the sign of eQVzz, for the ground level's tabulated quadrupole moment Q of +751 mb (Stone, IAEA, INDC(NDS)-0833, 2021).", "By Löwdin's projections in the DFT code, Ir's d orbitals hold 7.84 electrons, and dxy + dx²−y² − (dxz + dyz)/2 − dz² is +0.03, with z along the axis of Vzz. These counts move charge from anions to cations, so they compare only between sites with like neighbours, and to about 0.03 electron. A positive imbalance makes Vzz more positive, but uneven p orbitals, which aren't counted, often outweigh it.", "The isomer shift is against Ir metal, from the density at the nucleus by a straight line that is fitted to the measured shifts of 7 sites. So few sites make the known error itself unsure, and five of them are complex ions, which we calculated in salts of our own choice."]}, "run_times": {"this_property": ["r²SCAN single point with electric field gradients (8 atoms, 3,510 k-points): 3.1 min on 4 vCPUs (Intel Xeon).", "r²SCAN single point with electric field gradients on a coarser k-mesh as a check (8 atoms, 1,728 k-points): 1.8 min on 4 vCPUs (Intel Xeon).", "r²SCAN single point (8 atoms, 864 k-points): 58 s on 4 vCPUs (AMD EPYC).", "Together these used 23 vCPU-minutes."]}}